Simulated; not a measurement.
{"formula": "RbBe2PuF8", "space_group": "R32", "property": "refractive index and optical absorption", "method": {"name": "r²SCAN by independent particles, moved to HSE06's gap, without excitons, local fields, phonons or spin–orbit coupling", "program": "our DFT code", "known_error": "In our test on PbTe, whose gap spin–orbit coupling nearly closes, this method falsely made it a solar cell of 28% efficiency."}, "notes": ["Spin–orbit coupling, which is left out, splits a partly filled f shell, and may change the gap and this spectrum markedly.", "The onsets share the error of HSE06's gap. We have no test on such magnets, and in our tests on four magnetic dioxides of actinides HSE06 missed the measured gap by 0.3 eV on average.", "Coordinates of k are in the reciprocal axes of the conventional cell.", "The remaining notes are on the crystal's structure and ground state.", "A partly filled 5f shell has several states in r²SCAN, and a calculation can end in one that is up to 0.1 eV per atom above the lowest, with another gap and another ranking of the magnetic orders.", "r²SCAN puts the filled 5f levels of plutonium too high and the empty ones too low, so the real gap may be much wider than r²SCAN's, as it was by 1.5 to 2 eV in our tests of three dioxides.", "With spin–orbit coupling a gap in r²SCAN is usually too narrow, so it needn't be nearer the real one than the gap without.", "r²SCAN can choose the wrong magnetic order, or give one to a crystal that really has none."], "caution": "Some of these results are doubtful; see the notes after them.", "structure": {"cell": {"a": 4.995, "c": 25.093}, "sites": [["Rb", "3a", 0, 0, 0], ["Be", "6c", 0, 0, 0.2499], ["Pu", "3b", 0, 0, 0.5], ["F", "6c", 0, 0, 0.3085], ["F", "18f", 0.0009, 0.2903, 0.2249]], "relaxed_in": "r²SCAN", "starting_structure": "a calculated one from the Alexandria database"}, "values": {"refractive_index_at_long_wavelengths": 1.42, "electronic_permittivity": 2.01, "refractive_index_at_589_nm": 1.42, "refractive_index_at_589_nm_by_polarisation": {"across c": 1.42, "along c": 1.43}, "birefringence_at_long_wavelengths": 0.002, "birefringence_at_589_nm": 0.001, "abbe_number": 92, "onset_of_direct_absorption_at_1_per_μm_eV": 3.95, "onset_above_band_gap_eV": 0.2, "onset_of_direct_absorption_at_10_per_μm_eV": 7.36, "direct_absorption_at_589_nm_per_μm": 0, "efficiency_of_an_ideal_solar_cell_0.5_μm_thick_by_direct_absorption_percent": 0.1}, "ground_state": {"method": "r²SCAN", "program": "our DFT code", "energy_above_hull_meV_per_atom": 78, "magnetic_order": "ferromagnetic", "kind_of_order_is_decided_in_this_method": false}, "repeats": [{"of": "an absorption spectrum", "report": ["Optical spectrum by independent particles, in VASP with r²SCAN, on the structure that r²SCAN relaxed in our DFT code, without excitons, local fields, phonons or spin–orbit coupling. It takes from our DFT code what the highest bands add to ε₁. VASP's own direct gap at our DFT code's k-point is 0.96 eV, against 0.97 in our DFT code. VASP's spectrum is moved to the first run's gaps in HSE06, which weren't repeated here.", "It gives: Kane energy of the transition across the least direct gap, 0.00 eV; photon energy at which absorption reaches 1 per μm, 3.95 eV; height of the onset of absorption above the band gap, 0.20 eV; absorption coefficient at 589 nm, 0.00 per μm; refractive index at 589 nm, 1.43; birefringence at 589 nm, 0.001; electronic permittivity by independent particles, 2.02; Abbe number, 88.6; long-wave birefringence by independent particles, 0.000; limiting solar efficiency of a film 500 nm thick, 0.1%."]}], "notes_on_the_results": {"notes": ["Spin–orbit coupling takes much of r²SCAN's gap, so this spectrum, which lacks it, may be far from the real one.", "Every transition is moved up by 2.78 eV, which makes the least direct gap 3.75 eV, as in HSE06. That is also its band gap.", "The transition across r²SCAN's least direct gap, at the zone-boundary point k = (0, 0.5, 1), is forbidden or nearly so: its Kane energy 2|p|²/m is under 0.01 eV. No transition at that point up to 3.0 eV higher has a mean Kane energy of 1 eV.", "Some polarisation reaches 1 per μm at 3.94 eV, and each has done so by 4.76 eV. But they don't all reach it at once until 7.02 eV. By axis, it is first reached at 3.94 eV across c and 4.75 eV along c.", "Up to 11 eV, the mean ε₂, smoothed by 0.1 eV, has peaks of 0.75 at 7.7 eV and 0.48 at 8.6 eV.", "The shift exceeds the gap that it corrects, so the strength of the absorption near the edge is uncertain. Where that absorption is strong, the index is uncertain too, even at long wavelengths. In a magnet one shift for all transitions is crude, and those within an ion's own shell, which colour many such crystals, are missing. With Pu, spin–orbit coupling could lower the edge by anything from almost nothing to about 1.2 eV, and no value from this spectrum is corrected for that. If p, d or f levels of Pu form a band edge, spin–orbit coupling mixes them, which can brighten a weak or forbidden transition, though not one that parity forbids, and can shrink the spread between polarisations. r²SCAN misplaces the f levels of Pu, so the transitions from or to them are unreliable.", "The remaining notes are on the crystal's structure and ground state.", "The ground state's moments on plutonium are the spins alone, without the orbital moments that spin–orbit coupling brings. The real moments on plutonium, and their order, may be quite different, or they may vanish.", "The magnetic order is undecided, since the lowest states are too close to rank with confidence."]}, "run_times": {"this_property": ["Our DFT code, HSE06 single point with band energies, 2 runs (12 atoms, 49 k-points, bands at 5 k-points, spin-polarised): 2.2 to 6.8 min each on 16 vCPUs (Intel Xeon).", "Our DFT code, PBEsol+U single point, 2 runs (12 atoms, 16 k-points, spin-polarised): 11 to 15 s each on 4 vCPUs (Intel Xeon).", "Our DFT code, PBEsol+U search for the lowest filling of the orbitals (12 atoms, 16 k-points, spin-polarised, light settings): 69 s on 4 vCPUs (Intel Xeon).", "Our DFT code, r²SCAN single point with independent-particle optics, 2 runs (12 atoms, 256 k-points, spin-polarised): 2.1 min (1 k-point for the optics, 29 empty bands) and 19 min (51 empty bands, k·p interpolation between the k-points) on 4 vCPUs (Intel Xeon).", "Together these used 3.9 vCPU-hours."]}}